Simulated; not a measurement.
{"formula": "MgPdPtCu", "space_group": "Pmmm", "property": "orbital make-up of the electronic states", "method": {"name": "r²SCAN, with Löwdin's projections of the states", "program": "our DFT code", "known_error": "In our tests on 61 crystals, our DFT code and VASP agreed within 0.05 eV on a centre and 1 point on a share nine times in ten, but another choice of orbitals often changes a share by 10 to 60% of itself, and typically moves a centre by 0.1 eV, or by 0.3 for an early metal's d and 0.7 for a metal's p."}, "notes": ["Our DFT code projects the states on free atoms' orbitals, made orthogonal by Löwdin's method, and our own script averages over energy, so counts and shares are approximate.", "A shell's centre is the mean energy of the middle 80% of its filled states, over all its element's atoms, and its marks are the means around their 10% and 90% points. Its count includes its share of the bonds, so a formally empty shell has one too.", "Energies are from the Fermi level, and states are counted down to −12 eV. A shell may have gaps between its marks, so its centre is a mean and needn't be a level. Weight in a distant band can pull a mark far out, and the centre too.", "Densities of states are of both spins, and are converged to about 5%, except beside narrow peaks and in dips. Those at the Fermi level are averaged over about 0.1 eV, so beside a steep edge they take in its tail.", "These states are calculated without spin–orbit coupling, which would split Pt 5d."], "caution": "Some of these results are doubtful; see the notes after them.", "values": {"filled_shells": {"Pd 4d": {"electrons_per_atom": 9.5, "centre_eV": -2.81, "lower_mark_eV": -4.6, "upper_mark_eV": -1.0}, "Pt 5d": {"electrons_per_atom": 9.3, "centre_eV": -2.89, "lower_mark_eV": -4.7, "upper_mark_eV": -0.9}, "Cu 3d": {"electrons_per_atom": 9.8, "centre_eV": -2.24, "lower_mark_eV": -3.9, "upper_mark_eV": -1.0}}, "states_at_the_fermi_level_per_eV_per_atom": 0.36, "mean_states_per_eV_per_atom_in_ranges_from_the_fermi_level": {"−1.5 to 0 eV": 1.05, "−0.3 to 0 eV": 0.43, "0 to 0.3 eV": 0.34, "0 to 1.5 eV": 0.21}, "shares_at_the_fermi_level_percent": {"Pt 5d": 24, "Pd 4d": 19, "Cu 3d": 10, "the rest": 48}, "states_at_the_fermi_level_per_eV_per_atom_of_its_element": {"Pd 4d": 0.27, "Pt 5d": 0.35, "Cu 3d": 0.14}}, "structure": {"cell": {"a": 3.507, "b": 4.013, "c": 4.062}, "sites": [["Mg", "1a", 0, 0, 0], ["Pd", "1f", 0.5, 0.5, 0], ["Pt", "1d", 0.5, 0, 0.5], ["Cu", "1g", 0, 0.5, 0.5]], "relaxed_in": "r²SCAN", "starting_structure": "a calculated one from the Alexandria database"}, "ground_state": {"method": "r²SCAN", "program": "our DFT code", "energy_above_hull_meV_per_atom": 13, "magnetic_order": "none"}, "notes_on_the_results": {"notes": ["Within 1.5 eV of the Fermi level the density of states, per eV and atom and averaged over about 0.1 eV, is highest (2.34) at the lower end of that range. Within 1.5 eV of the Fermi level it is lowest (0.15) at +0.85 eV.", "The rest of the states lies in shells that aren't named, such as most elements' outer s, or in no orbital, as between the atoms. At the Fermi level it is so large that the named shells are a poor description. Most metals' empty p shells aren't projected on, so their neighbours' counts and shares take in part of that weight."]}, "run_times": {"this_property": ["Our DFT code, r²SCAN single point with density of states (4 atoms, 810 k-points, 4,864-point k-mesh for the density of states): 37 s on 4 vCPUs (AMD EPYC)."]}}